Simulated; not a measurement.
{"formula": "V5CoIr4", "space_group": "P4/mmm", "property": "Mössbauer parameters", "of": {"nucleus": "193Ir"}, "method": {"name": "r²SCAN", "program": "dft", "known_error": "These runs use the DFT code's usual PAW data, as the ground state did."}, "notes": ["The hyperfine field rests on the calculated magnetic order, leaves out its orbital and dipolar parts, which can be as large, and isn't given as a value. It has hardly been tested at this nucleus, and may be several times off.", "Spin–orbit coupling is left out, which can move the gradients at and beside Ir. In our tests it moved some heavy elements' by next to nothing, and Bi's in Bi₂Se₃ by over half.", "The gradients are those of the magnetic state, whose order, uneven filling of the orbitals or slight distortion can give a site a gradient or an asymmetry that the structure's symmetry forbids.", "The remaining notes are on the crystal's structure and ground state.", "r²SCAN puts the magnetic metals Cr, Fe and Co too low in energy beside many of their compounds, so one that has been made can seem unstable, most of all where that element is among its competing phases.", "r²SCAN can give a metal moments that are too large, or that the real one lacks, and can choose the wrong order."], "caution": "The crystal's structure or ground state is in some doubt; see the notes after the results.", "values": {"sites": {"Ir1": {"isomer_shift_mm_per_s": 1.27, "quadrupole_splitting_mm_per_s": 1.31, "Vzz_1e21_V_per_m2": 8.51, "asymmetry": 0, "Vzz_axis": "along c", "contact_hyperfine_field_T": null}, "Ir2": {"isomer_shift_mm_per_s": 1.37, "quadrupole_splitting_mm_per_s": 1.51, "Vzz_1e21_V_per_m2": 9.78, "asymmetry": 0, "Vzz_axis": "along c", "contact_hyperfine_field_T": null}}, "mean_isomer_shift_mm_per_s": 1.32}, "structure": {"cell": {"a": 2.768, "c": 17.467}, "sites": [["V", "1a", 0, 0, 0], ["V", "2g", 0, 0, 0.2066], ["V", "2g", 0, 0, 0.4107], ["Co", "1d", 0.5, 0.5, 0.5], ["Ir", "2h", 0.5, 0.5, 0.1017], ["Ir", "2h", 0.5, 0.5, 0.3123]], "relaxed_in": "r²SCAN", "starting_structure": "a calculated one from the Alexandria database"}, "ground_state": {"method": "r²SCAN", "program": "dft", "energy_above_hull_meV_per_atom": 79, "magnetic_order": "ferrimagnetic", "kind_of_order_is_decided_in_this_method": false}, "notes_on_the_results": {"notes": ["The parameters are for atoms at rest. Velocities are for the γ ray of 73 keV. The splitting has the sign of eQVzz, for the ground level's tabulated quadrupole moment Q of +751 mb (Stone, IAEA, INDC(NDS)-0833, 2021). A site's number counts its element's sites in the structure's order.", "At Ir1 the calculation gives a contact hyperfine field of +20.9 T, counted as positive along the crystal's net spin moment.", "At Ir2 the calculation gives a contact hyperfine field of −11.1 T, counted as positive along the crystal's net spin moment.", "By Löwdin's projections in the DFT code, Ir1's d orbitals hold 7.95 electrons, and dxy + dx²−y² − (dxz + dyz)/2 − dz² is −0.05, with z along the axis of Vzz; Ir2's d orbitals hold 7.94 electrons, and dxy + dx²−y² − (dxz + dyz)/2 − dz² is −0.01, with z along the axis of Vzz. These counts move charge from anions to cations, so they compare only between sites with like neighbours, and to about 0.03 electron. A positive imbalance makes Vzz more positive, but uneven p orbitals, which aren't counted, often outweigh it.", "The isomer shift is against Ir metal, from the density at the nucleus by a straight line that is fitted to the measured shifts of 7 sites. So few sites make the known error itself unsure, and five of them are complex ions, which we calculated in salts of our own choice.", "The remaining notes are on the crystal's structure and ground state.", "The magnetic order is undecided, since the lowest states are too close to rank with confidence."]}, "run_times": {"this_property": ["r²SCAN single point with electric field gradients (10 atoms, 2,904 k-points, spin-polarised): 94 s on 16 vCPUs (Intel Xeon).", "r²SCAN single point with electric field gradients on a coarser k-mesh as a check (10 atoms, 1,536 k-points, spin-polarised): 3.4 min on 4 vCPUs (Intel Xeon).", "r²SCAN single point (10 atoms, 676 k-points, spin-polarised): 2.0 min on 4 vCPUs (AMD EPYC).", "Together these used 47 vCPU-minutes."]}}